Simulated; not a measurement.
{"formula": "Mn2ZnAs2", "space_group": "C2", "property": "a magnetic insulator's quasiparticle gap, and each spin's band edges", "method": {"name": "spin-polarised G₀W₀, starting from the crystal as relaxed in r²SCAN", "program": "VASP 6.6.1; our DFT code", "settings": {"start": "r²SCAN+U"}, "as_run": ["The shifts are those of like states in self-consistent r²SCAN+U, at the edges' k-points and others near them in energy. That run has a U of 4 eV, starts from the collinear filling of the d orbitals, and tries no other."], "by_quantity": ["band gap, least direct gap: G₀W₀ from r²SCAN+U", "band gap: G₀W₀ from r²SCAN+U with spin–orbit coupling"], "spin_orbit_shift_from": {"band gap": "r²SCAN+U"}, "in_general": "One step of many-body perturbation theory corrects each spin's band edges, in the ground state's magnetic order. Multiplets and phonons are left out, as is spin–orbit coupling unless named. Against 15 magnets' measured, mostly optical gaps, G₀W₀ from r²SCAN missed by 0.35 eV on average. From HSE06 it was near for Mn²⁺, and otherwise 0.8–1.8 eV too wide. In one more, nearly gapless in r²SCAN, both were far too narrow. VASP calculates every self-energy. Our own scripts extrapolate its results in mesh and basis, carry the basis's effect from state to state by a fit, interpolate between k-points, and add spin–orbit shifts from r²SCAN+U, or else PBEsol+U.", "caveats": ["In tests on several magnets, a second GW code with other pseudopotentials gave gaps up to 0.6 eV wider or narrower, which the stated numerical error doesn't cover.", "This follows a structure of 1991, with all the Zn in octahedra. The real crystal may have Zn and Mn mixed."]}, "caution": "Some of these results are doubtful; see the notes after them.", "values": {"band_gap_by_G₀W₀_from_r²SCAN+U_in_eV": 1.07, "least_direct_gap_within_one_spin_by_G₀W₀_from_r²SCAN+U_in_eV": 1.28, "splitting_of_the_conduction_edge_between_the_spins_by_G₀W₀_from_r²SCAN+U_in_eV": 0, "splitting_of_the_valence_edge_between_the_spins_by_G₀W₀_from_r²SCAN+U_in_eV": 0, "edges_in_opposite_spins_by_G₀W₀_from_r²SCAN+U": false, "band_gap_of_the_r²SCAN+U_run_from_which_G₀W₀_starts_in_eV": 0.77, "margin_from_the_conduction_edge_up_to_the_lowest_empty_d_level_by_G₀W₀_from_r²SCAN+U_in_eV": 0.75, "band_gap_by_G₀W₀_from_r²SCAN+U_with_spin–orbit_coupling_in_eV": 1.04, "splitting_of_the_conduction_edge_between_the_spins_by_G₀W₀_from_r²SCAN+U_with_spin–orbit_coupling_in_eV": 0, "margin_from_the_conduction_edge_up_to_the_lowest_empty_d_level_by_G₀W₀_from_r²SCAN+U_with_spin–orbit_coupling_in_eV": 0.77}, "structure": {"cell": {"a": 6.626, "b": 4.449, "c": 6.719, "beta": 100.05}, "sites": [["Mn", "4c", 0.1672, 0, 0.3729], ["Zn", "2a", 0, 0.2421, 0], ["As", "4c", 0.2207, 0.013, 0.7603]], "relaxed_in": "r²SCAN", "starting_structure": "a calculated one from the Materials Project"}, "notes_on_the_results": {"notes": ["G₀W₀ from r²SCAN+U, by VASP, on its structure and magnetic order from r²SCAN, with the screening's full dependence on frequency and without spin–orbit coupling or phonons. The start has a U of 3.5 eV on Mn, on which the result depends. G₀W₀'s self-energy takes that term's place.", "Band gap by G₀W₀: 1.07 eV, indirect. The least direct gap is 1.28 eV. That is in the zone of the magnetic cell, which is twice as large as the crystal's primitive cell and folds its bands.", "By their charge within the atoms' spheres, at the nearest k-points that were calculated, the states at the top are 28% As p and 23% Mn d, and those at the bottom 25% Mn d. At the bottom, most of the charge lies between the spheres. At the k-points that were calculated, the lowest empty level with 35% or more of its charge in d orbitals lies 0.75 eV above the bottom. It has 40% in them, with most on Mn. In r²SCAN+U that margin is 0.86 eV. The bands are mixed, so counting d levels from another share moves G₀W₀'s margin, to 1.22 eV from 50%. In these runs r²SCAN+U's own gap is 0.77 eV. The electrons' permittivity ε∞, in the RPA on r²SCAN+U's orbitals, is 14.9 on the finest mesh, and 16.9 on the one before. The quasiparticles' weights Z are 0.75 at the top and 0.75 at the bottom.", "Convergence: meshes of 8 and 12 k-points, with the screening and the empty bands cut off at 100 eV, put the two edge states 0.99 eV apart. Extrapolating the mesh changes that by +0.05 eV, and extrapolating the basis by +0.03 eV. These steps are numerical, and only their sum is G₀W₀'s gap. The basis's effect was found on a coarse mesh, with cutoffs of up to 400 eV, and carried to these states by a fit on their orbitals. The gap's numerical error is about ±0.15 eV, mostly from interpolating between the mesh's k-points.", "With spin–orbit coupling and the spins along c, the gap is 1.04 eV and the lowest empty d level lies 0.77 eV above the bottom. The shifts are those of like states in self-consistent r²SCAN+U, at the edges' k-points and others near them in energy. That run has a U of 4 eV, starts from the collinear filling of the d orbitals, and tries no other."], "on_the_method": {"caveats": ["Its least direct gap is in the zone of its magnetic cell, which is larger than the crystal's primitive cell and folds its bands, so an indirect gap can appear direct.", "The gap's numerical error is about ±0.15 eV, mostly from interpolating between the mesh's k-points."], "uncertainty_of_the_calculation": {"band gap": "0.15 eV"}}}, "run_times": {"this_calculation": ["Our DFT code, r²SCAN single point with band energies (10 atoms, 225 k-points, bands at 4 k-points, spin-polarised): 10 s on 16 vCPUs (AMD EPYC)."]}}